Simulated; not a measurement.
{"formula": "Fe2OF3", "space_group": "C2", "property": "relaxed structure and formation energy", "method": {"name": "r²SCAN+U (U = 2.5 eV on Fe)", "program": "dft", "known_error": "On oxides and halides with a U in our tests, it missed measured formation enthalpies by 0.03 eV per atom and volumes by 1% on average. Its competing phases and elements may have used any of our builds. Put on one zero, their energies agreed within 0.13 meV per atom in nine of ten, but about one magnetic run in fifty ended in another state."}, "notes": ["A learned potential took the relaxation's first steps, and DFT finished it. No distortion of lower symmetry was looked for, except any that an order of spins or orbitals brings, so the crystal may be unstable against one.", "The hull is built from a list of measured and predicted phases of these elements, in the same method. Most of those were relaxed by a learned potential and then loosely by DFT, which in a few left the potential's cell as it was.", "The energies of the metals with a U, and of O₂, F₂ and Cl₂, each have a shift that is fitted to measured formation enthalpies.", "In our tests on fluorides of Cr and Co, the method favoured the metal's higher valence by about 0.2 eV per metal atom, which bears on the energy above the hull.", "A label such as Fe1 counts that element's sites, in the structure's order.", "The formation energy is relative to Fe's fitted energy, O₂'s fitted energy and F₂'s fitted energy.", "In our tests on five chlorides and bromides, the gap in r²SCAN with a U was up to 1.5 eV too narrow. We have tested no fluoride, whose gap may be several eV too narrow.", "r²SCAN+U can choose the wrong magnetic order, or give one to a crystal that really has none."], "caution": "Some of these results are doubtful; see the notes after them.", "values": {"formation_energy_eV_per_atom": -2.29, "energy_above_hull_meV_per_atom": 38, "band_gap_eV": 0.71, "gap_is_direct": false, "least_direct_gap_eV": 2.17, "density_g_per_cm3": 4.42, "volume_Å3_per_atom": 11.57, "magnetic_order": "ferrimagnetic", "kind_of_order_is_decided_in_this_method": true, "net_moment_μB_per_formula_unit": 1.0, "dimensions_of_bonding": 3, "is_polar": true, "nearest_neighbours_Å": {"Fe–O": 1.89, "Fe–F": 1.99}, "neighbours": {"Fe1 and Fe4": "1 O at 1.91 Å and 5 F at 2.09 to 2.13 Å [FeOF₅ octahedron, angles 81 to 99°]", "Fe2": "2 O at 1.89 Å and 4 F (2 at 1.99 and 2 at 2.18 Å) [FeO₂F₄ octahedron, uneven bonds, angles 78 to 111°]", "Fe3": "2 O at 1.92 and 1.93 Å and 4 F (2 at 2.00, 1 at 2.06 and 1 at 2.09 Å) [FeO₂F₄ octahedron, angles 79 to 101°]", "O1 and O2": "3 Fe at 1.89 to 1.93 Å", "F1, F2, F3 and F5": "3 Fe at 1.99 to 2.13 Å", "F4": "3 Fe (1 at 2.06, 1 at 2.09 and 1 at 2.18 Å)"}, "shortest_distances_of_other_pairs_Å": {"Fe–Fe": 3.08}, "lowest_mixture_of_other_formulas": [{"formula": "FeF2", "space_group": "P4_2/mnm", "share_of_atoms": 0.5, "formation_energy_eV_per_atom": -2.537, "structure_is_from": "the Materials Project"}, {"formula": "Fe2O3", "space_group": "R-3c", "share_of_atoms": 0.278, "formation_energy_eV_per_atom": -1.703, "structure_is_from": "the Materials Project"}, {"formula": "FeF3", "space_group": "R-3c", "share_of_atoms": 0.222, "formation_energy_eV_per_atom": -2.638, "structure_is_from": "the Materials Project"}], "energy_above_that_mixture_meV_per_atom": 38}, "structure": {"cell": {"a": 9.218, "b": 6.582, "c": 7.502, "beta": 113.79}, "sites": [["Fe", "2a", 0, 0, 0], ["Fe", "2b", 0, 0.9821, 0.5], ["Fe", "4c", 0.1661, 0.4642, 0.167], ["Fe", "4c", 0.1681, 0.4348, 0.6673], ["O", "2a", 0, 0.2899, 0], ["O", "4c", 0.1686, 0.1439, 0.6684], ["F", "2a", 0, 0.6788, 0], ["F", "4c", 0.0686, 0.4683, 0.3609], ["F", "4c", 0.0937, 0.9476, 0.3054], ["F", "4c", 0.1706, 0.7519, 0.6672], ["F", "4c", 0.2357, 0.966, 0.0265]], "relaxed_in": "r²SCAN+U (U = 2.5 eV on Fe)", "before_relaxation": {"source": "a calculated one from the Materials Project", "space_group": "C2", "cell": {"a": 9.34, "b": 6.802, "c": 7.633, "beta": 114.67}, "sites": [["Fe", "2a", 0, 0, 0], ["Fe", "2b", 0, 0.9897, 0.5], ["Fe", "4c", 0.1667, 0.4698, 0.1673], ["Fe", "4c", 0.1679, 0.4462, 0.667], ["O", "2a", 0, 0.3013, 0], ["O", "4c", 0.1701, 0.1455, 0.6701], ["F", "2a", 0, 0.6788, 0], ["F", "4c", 0.0681, 0.4704, 0.3641], ["F", "4c", 0.0963, 0.9611, 0.3032], ["F", "4c", 0.1676, 0.7653, 0.6662], ["F", "4c", 0.2345, 0.9715, 0.0308]]}}, "notes_on_the_results": {"notes": ["Through their 1 O and 5 F, Fe1 and Fe4 each share edges with 2 Fe, and corners with 8 Fe (Fe–O/F–Fe 124 to 134°). Through their 2 O and 4 F, Fe2 and Fe3 each share edges with 2 Fe, and corners with 8 Fe (Fe–O/F–Fe 124 to 134°).", "Another structure of this formula, one from the Materials Project in space group Amm2, lies 9 meV per atom below the crystal. That structure has a formation energy of −2.299 eV per atom and 11.6 Å³ per atom, and is listed with 6 atoms in its primitive cell. On its own mesh of k-points, that structure's gap is 0.8 eV in r²SCAN+U (a full calculation may find another magnetic order, and a gap that differs by about 1 eV).", "Occupations of the d shells' natural orbitals, out of 1 for each spin, with U = 2.5 eV on Fe: Fe1, majority 1.00 × 2, 0.99 × 2, 0.98 and minority 1.00, 0.12, 0.06, 0.05, 0.04; Fe2, majority 1.00 × 2, 0.99 × 3 and minority 0.23, 0.20, 0.13, 0.10 × 2; Fe3, majority 1.00 × 2, 0.99 × 3 and minority 0.27, 0.15 × 2, 0.09, 0.05; Fe4, majority 1.00 × 2, 0.99 × 2, 0.98 and minority 1.00, 0.12, 0.06, 0.04 × 2.", "The electrons with a U may settle in several states, and this is the lowest that a search found in this cell.", "The band gap runs from the top of the valence bands at the zone-boundary point k = (0, 0, 0.5) in the majority spin to the bottom of the conduction bands at the zone-boundary point k = (0, 0, 0.5) in the other. The least direct gap within one spin lies at a point near k = (0.33, 0.43, 0.29). Here k is in the reciprocal axes of the conventional cell."]}, "run_times": {"relaxation_and_ground_state": ["The learned potential PET-OMat, first guess at the structure, which DFT may not use (18 atoms): 8 s on 4 vCPUs (AMD EPYC).", "r²SCAN+U single point, 16 runs (18 atoms): from 19 s (60 k-points, light settings) to 74 s (48 k-points, spin-polarised) on 4 vCPUs (Intel Xeon), summing to 13 min.", "r²SCAN+U single point, 25 runs (spin-polarised): from 9 s (18 atoms, 60 k-points, light settings) to 64 s (18 atoms, 192 k-points) on 16 vCPUs, summing to 12 min.", "r²SCAN+U search for the lowest filling of the orbitals, 2 runs (18 atoms, 15 k-points, spin-polarised, light settings): 54 s to 2.0 min each on 4 vCPUs.", "r²SCAN+U relaxation, 3 runs (spin-polarised, 6 steps): from 23 s (18 atoms, 98 k-points) to 4.0 min (36 atoms, 48 k-points) on 16 vCPUs, summing to 5.0 min.", "r²SCAN+U single point with band energies, 2 runs (18 atoms, 192 k-points, spin-polarised): 29 s (bands at 186 k-points) and 82 s (bands at 53 k-points) on 16 vCPUs.", "Together these used 6.1 vCPU-hours."]}}